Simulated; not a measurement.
{"formula": "SrZrPt2Zn2", "space_group": "P-3m1", "property": "plasma frequency and Fermi velocity", "method": {"name": "r²SCAN", "program": "The DFT code and BoltzTraP2 26.3.1", "known_error": "In our tests on 28 metals, its plasma frequencies missed the measured ones by 13% in the median and were mostly too high, most of all in the magnets Fe and FeSn, at 1.7 and 2.6 times the measured."}, "notes": ["BoltzTraP2 interpolated the bands from 1412 irreducible k-points. The sums over the Fermi surface are at 300 K, without spin–orbit coupling. The plasma frequency is Drude's, unscreened. All electrons are taken to have one mean free path λ, which isn't calculated. Correlations that make electrons heavier are left out."], "structure": {"cell": {"a": 4.387, "c": 7.458}, "sites": [["Sr", "1a", 0, 0, 0], ["Zr", "1b", 0, 0, 0.5], ["Pt", "2d", "1/3", "2/3", 0.3153], ["Zn", "2d", "1/3", "2/3", 0.6994]], "relaxed_in": "r²SCAN", "starting_structure": "a calculated one from the Alexandria database"}, "values": {"plasma_frequency_eV": 4.59, "rms_fermi_velocity_1e5_m_per_s": 5.18, "resistivity_times_mean_free_path_1e-16_ohm_m2": 13.4, "lowest_plasma_frequency_eV": 2.43, "highest_plasma_frequency_eV": 5.35, "resistivity_times_mean_free_path_along_best_axis_1e-16_ohm_m2": 10.3, "resistivity_times_mean_free_path_along_worst_axis_1e-16_ohm_m2": 33.2}, "ground_state": {"method": "r²SCAN", "program": "dft", "energy_above_hull_meV_per_atom": 47, "magnetic_order": "none"}, "notes_on_the_results": {"notes": ["The plasma frequency is 5.35 eV in the ab plane and 2.43 along c, with a root mean square of 4.59. On their own k-mesh, these sums have 0.62 states per eV and atom at the Fermi level.", "The resistivity times λ is 10.3 × 10⁻¹⁶ Ω m² in the ab plane and 33.2 along c, with a harmonic mean of 13.4."]}, "run_times": {"this_property": ["r²SCAN single point with band energies, 2 runs (6 atoms, 450 k-points): 16 s (bands at 82 k-points) and 23 s (bands at 211 k-points) on 4 vCPUs (AMD EPYC).", "r²SCAN single point with band energies, 5 runs (6 atoms, 450 k-points): from 10 s (bands at 320 k-points) to 14 s (bands at 523 k-points) on 16 vCPUs (AMD EPYC), summing to 60 s.", "BoltzTraP2, band interpolation and Boltzmann transport, 4 runs (6 atoms, 5 bands): from 8 s (82 irreducible k-points) to 19 s (1,412 irreducible k-points) on 4 vCPUs (Intel Xeon), summing to 43 s.", "Together these used 21 vCPU-minutes."]}}